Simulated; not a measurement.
{"formula": "MgCu4Sn", "space_group": "F-43m", "property": "surface energy and work function", "of": {"face": "(1 1 1)", "terminations": ["half a plane of Sn, with Cu at 0.51 Å beneath it as cut", "half a plane of Sn, with 3 Cu at 1.52 Å beneath it as cut"]}, "method": {"name": "r²SCAN on a slab", "program": "dft", "known_error": "In our r²SCAN tests, work functions were 0.2 eV too low on average and up to 0.7 (37 faces of 16 crystals), and five elements' mean surface energies within 21% of measurement; compounds' are untested."}, "notes": ["The surface stress is rough: in our test on one face of a metal, it went from 0.8 to 1.9 N/m with the mesh and the thickness.", "The cut leaves half of one plane on each side, and a face that ends in a whole plane can have very different values.", "The cut breaks 28.4 Cu–Sn (2.90 Å), 14.2 Cu–Cu (2.48 Å), 14.2 Mg–Cu (2.90 Å) and 9.5 Mg–Sn (3.03 Å) bonds per nm², for the two new faces together.", "The slab's two sides differ, so its energy and stress are their means, and any pair of numbers is in the order of the terminations.", "The slab is bare and stoichiometric. A learned potential (PET-OMat) chose its cut and starting positions, from which r²SCAN relaxed it, with its middle held. A reconstruction may have been missed, and no other thickness was tried.", "The values leave out spin–orbit coupling."], "values": {"mean_surface_energy_J_per_m2": 1.44, "work_function_eV": [4.27, 4.73], "mean_tensile_surface_stress_averaged_over_directions_N_per_m": 0.9, "outer_atoms_move_out_from_slab_middle_A": [{"Sn": -0.09}, {"Sn": -0.23}]}, "structure": {"cell": {"a": 6.989}, "sites": [["Mg", "4a", 0, 0, 0], ["Cu", "16e", 0.6255, 0.6255, 0.6255], ["Sn", "4c", 0.25, 0.25, 0.25]], "relaxed_in": "r²SCAN", "starting_structure": "a calculated one from the Materials Project", "slab": {"atoms": 48, "thickness_A": 16.1, "surface_cell": {"a": 4.94, "b": 8.56, "gamma": 90.0}}}, "ground_state": {"method": "r²SCAN", "program": "dft", "energy_above_hull_meV_per_atom": 0, "magnetic_order": "none"}, "notes_on_the_results": {"notes": ["Another cut of this face gives 1.41 J/m², as the mean of its two sides."]}, "run_times": {"this_property": ["The learned potential PET-OMat, first guess at the structure, which DFT may not use (6 atoms): 11 s on 4 vCPUs (AMD EPYC).", "The learned potential PET-OMat, screening and relaxations of candidate slabs, 3 runs (at most 112 atoms): from 46 s (1 face) to 2.6 min (7 faces) on 16 vCPUs (AMD EPYC), summing to 4.2 min.", "r²SCAN relaxation in a fixed cell, 6 runs (cell with vacuum): from 21 s (24 atoms, 64 k-points, 4 steps) to 2.0 min (48 atoms, 40 k-points, 5 steps) on 16 vCPUs (AMD EPYC), summing to 6.2 min.", "r²SCAN single point, 8 runs: from 23 s (24 atoms, 121 k-points, cell with vacuum) to 1.8 min (48 atoms, 77 k-points, cell with vacuum) on 16 vCPUs (AMD EPYC), summing to 8.1 min.", "r²SCAN single point, 3 runs (6 atoms): from 55 s (2,057 k-points) to 1.8 min (2,376 k-points) on 4 vCPUs (AMD EPYC), summing to 3.7 min.", "Together these used 5.2 vCPU-hours.", "These runs were for 6 cuts of its faces together."]}}